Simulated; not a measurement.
{"formula": "Na2InNpS4", "space_group": "P2/m", "property": "a calculation that gave no result", "of": {"calculation": "an absorption spectrum", "settings": {"gap": "HSE06", "wavelength": 589, "thickness": 500}}, "method": {"name": "an absorption spectrum, for the crystal as relaxed in r²SCAN", "program": "dft"}, "notes": ["The remaining notes are on the crystal's structure and ground state.", "A partly filled 5f shell has several states in r²SCAN, and a calculation can end in one that is up to 0.1 eV per atom above the lowest, with another gap and another ranking of the magnetic orders.", "The ground state's moments on neptunium are the spins alone, without the orbital moments that spin–orbit coupling brings. The real moments on neptunium, and their order, may be quite different, or they may vanish.", "r²SCAN can choose the wrong magnetic order, or give one to a crystal that really has none."], "caution": "The crystal's structure or ground state is in some doubt; see the notes after the results.", "structure": {"cell": {"a": 6.853, "b": 3.966, "c": 7.07, "beta": 109.16}, "sites": [["Na", "1a", 0, 0, 0], ["Na", "1e", 0.5, 0.5, 0], ["In", "1f", 0, 0.5, 0.5], ["Np", "1g", 0.5, 0, 0.5], ["S", "2m", 0.2266, 0, 0.7256], ["S", "2n", 0.2446, 0.5, 0.2675]], "relaxed_in": "r²SCAN", "starting_structure": "a calculated one from the Alexandria database"}, "ground_state": {"method": "r²SCAN", "program": "dft", "energy_above_hull_meV_per_atom": 43, "magnetic_order": "antiferromagnetic"}, "notes_on_the_results": {"notes": ["It stopped with an error.", "The remaining notes are on the crystal's structure and ground state.", "In r²SCAN, a gap as narrow as this crystal's is often half the real one, or less."]}, "run_times": {"this_calculation": ["r²SCAN single point with independent-particle optics (16 atoms, 320 k-points, 1 k-point for the optics, 45 empty bands, spin-polarised): 9.4 min on 16 vCPUs (Intel Xeon).", "The DFT code, check of an input that wasn't run, unfinished: 1 s on 16 vCPUs (Intel Xeon).", "Together these used 2.5 vCPU-hours."]}}